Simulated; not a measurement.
{"formula": "GdFeO3", "space_group": "Pnma", "property": "how the gap and the moments change with volume and pressure", "method": {"name": "a calculation under pressure, starting from the crystal as relaxed in r²SCAN+U (U = 2.5 eV on Fe)", "program": "our DFT code", "run_in": "r²SCAN+U", "as_run": ["Our DFT code calculated the response to pressure, in r²SCAN+U."], "in_general": "The crystal is held at 2% less and more volume, or 1% if its gap is narrow, with its shape and atoms relaxed, in the ground state's own method and magnetic order. The gap is that method's own, and not a hybrid's. No slope counts where the two sides differ widely, as when another band edge or spin state takes over. Our DFT code or VASP gives each cell's forces, stress, moments and levels. Our DFT code relaxes the atoms, and our own scripts do so for VASP, whose stress they correct for its cutoff. They also choose the cells and take differences."}, "values": {"gap's_slope_with_the_logarithm_of_the_volume_in_eV": 0.34, "gap's_slope_with_pressure_in_meV_per_GPa": -1.8, "least_direct_gap's_slope_with_the_logarithm_of_the_volume_in_eV": 0.34, "growth_of_the_moments_for_1%_more_volume_in_%": 0.06, "bulk_modulus_under_hydrostatic_pressure_in_GPa": 191}, "structure": {"cell": {"a": 5.619, "b": 7.684, "c": 5.348}, "sites": [["Gd", "4c", 0.0638, 0.25, 0.4832], ["Fe", "4a", 0, 0, 0], ["O", "4c", 0.4653, 0.25, 0.604], ["O", "8d", 0.1988, 0.554, 0.6968]], "relaxed_in": "r²SCAN+U (U = 2.5 eV on Fe)", "starting_structure": "a measured one from the Crystallography Open Database"}, "notes_on_the_results": {"notes": ["Our DFT code calculated the response to pressure, in r²SCAN+U.", "Under pressure: with 2% less and more volume (steps of 0.02 in ln V), and the shape and atoms relaxed, in the same magnetic order, the pressure changes by +3.99 and −3.65 GPa, which is a bulk modulus of 191 GPa. Each 1% of volume changes a by 0.31%, b by 0.37% and c by 0.32%.", "The r²SCAN+U gap changes by −11 meV when squeezed and by +3 meV when stretched, so dE/d ln V is 0.34 eV and dE/dP is −1.8 meV per GPa.", "The gap stays direct, so the least direct gap has the same slope.", "The integral of the spin density's size, which is 2.29 μB per atom, changes by −0.12% when squeezed and by +0.11% when stretched, so d ln m/d ln V is 0.06."]}, "run_times": {"this_calculation": ["Our DFT code, r²SCAN+U relaxation in a fixed cell, 6 runs (20 atoms, 180 k-points, spin-polarised): from 1.8 min (2 steps) to 6.9 min (6 steps) on 16 vCPUs, summing to 26 min.", "Our DFT code, r²SCAN+U single point with band energies, 3 runs (20 atoms, 180 k-points, spin-polarised): from 75 s (bands at 76 k-points) to 88 s (bands at 80 k-points) on 16 vCPUs (AMD EPYC), summing to 4.2 min.", "Together these used 7.9 vCPU-hours."]}}